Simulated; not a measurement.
{"formula": "La2YInO6", "space_group": "P2_1/c", "property": "Seebeck coefficient against doping and temperature", "of": {"carriers": "holes"}, "method": {"name": "Boltzmann equation at a constant relaxation time, on HSE06's bands with spin–orbit coupling, as our own script fitted them to its levels and r²SCAN's", "program": "The DFT code and BoltzTraP2 26.3.1", "known_error": "In our only tests with gaps over 1 eV in r²SCAN, on three oxides and TiCoSb, whose gaps reach 2.2 eV, it fell short of all 14 measured coefficients, typically by a third. Our checks add no k-points between the lines that a note describes, so a value can occasionally be off by several times what they show, above all where many bands cross near an edge, as in a supercell."}, "notes": ["Each mass is that of one parabolic band with as many holes and the same conductivity or Seebeck coefficient.", "The values without an axis are for grains of all orientations side by side. In so low a symmetry the axes are the conductivity's principal ones, which are found anew at each doping and temperature.", "While one sign of carrier conducts, the coefficient depends on how the relaxation time changes with energy, and not on its length. The second set of values has scattering in proportion to the density of states, which in doped crystals missed measurements by more, nearly always falling short, and sometimes had the wrong sign.", "Doping only moves the Fermi level in the static crystal's bands, which is crude at 10²¹ per cm³. Phonon drag and polarons are left out, and whether the crystal can be so doped or so heated isn't calculated.", "The remaining notes are on the crystal's structure and ground state.", "The gap in r²SCAN is typically 20 to 30% too narrow, by our tests."], "caution": "Some of these results are doubtful; see the notes after them.", "structure": {"cell": {"a": 5.806, "b": 6.017, "c": 10.169, "beta": 124.36}, "sites": [["La", "4e", 0.2668, 0.0516, 0.7508], ["Y", "2a", 0, 0, 0], ["In", "2d", 0.5, 0, 0.5], ["O", "4e", 0.1321, 0.0521, 0.254], ["O", "4e", 0.2645, 0.6943, 0.0646], ["O", "4e", 0.3742, 0.1995, 0.0643]], "relaxed_in": "r²SCAN", "starting_structure": "a calculated one from the Alexandria database"}, "values": {"net_doping_per_cm3": [1e+18, 1e+19, 1e+20, 1e+21], "seebeck_coefficient_microvolt_per_K": {"300 K": [621, 427, 258, 130], "600 K": [771, 573, 377, 194], "900 K": [828, 630, 432, 239]}, "seebeck_coefficient_with_scattering_by_density_of_states_microvolt_per_K": {"300 K": [487, 290, 109, 14], "600 K": [633, 435, 241, 77], "900 K": [716, 518, 321, 137]}, "seebeck_coefficient_by_axis_microvolt_per_K": {"best conducting": {"300 K": [635, 441, 271, 133], "600 K": [782, 584, 388, 202], "900 K": [833, 634, 436, 242]}, "second": {"300 K": [636, 442, 273, 141], "600 K": [772, 573, 377, 190], "900 K": [824, 625, 427, 233]}, "third": {"300 K": [582, 386, 215, 100], "600 K": [747, 549, 355, 186], "900 K": [828, 630, 433, null]}}, "conductivity_over_relaxation_time_1e18_per_ohm_m_s": {"300 K": [0.017, 0.17, 1.6, 12], "600 K": [0.01, 0.1, 1.0, 8.7], "900 K": [0.007, 0.07, 0.69, 6.4]}, "conductivity_over_relaxation_time_by_axis_1e18_per_ohm_m_s": {"best conducting": {"300 K": [0.019, 0.19, 1.8, 15], "600 K": [0.012, 0.12, 1.2, 11], "900 K": [0.0088, 0.088, 0.87, 8.1]}, "second": {"300 K": [0.018, 0.18, 1.7, 15], "600 K": [0.012, 0.12, 1.2, 11], "900 K": [0.0083, 0.083, 0.82, 7.5]}, "third": {"300 K": [0.014, 0.13, 1.2, 6.5], "600 K": [0.006, 0.06, 0.58, 4.6], "900 K": [0.0039, 0.039, 0.39, null]}}, "fermi_level_below_the_valence_band_top_eV": {"300 K": [-0.11, -0.05, 0.02, 0.1], "600 K": [-0.31, -0.19, -0.07, 0.06], "900 K": [-0.55, -0.37, -0.19, -0.01]}, "conductivity_mass_in_electron_masses": {"300 K": [1.7, 1.7, 1.8, 2.3], "600 K": [2.8, 2.8, 2.8, 3.2], "900 K": [4.0, 4.0, 4.1, 4.4]}, "seebeck_mass_in_electron_masses": {"300 K": [2.7, 2.8, 3.4, 5.0], "600 K": [4.3, 4.3, 4.4, 4.6], "900 K": [4.5, 4.5, 4.5, 4.5]}, "highest_power_factor_over_relaxation_time_1e10_W_per_m_K2_s": {"300 K": 21, "600 K": 33, "900 K": 36}, "doping_at_that_power_factor_per_cm3": {"300 K": 9e+20, "600 K": 1e+21, "900 K": 1e+21}, "seebeck_coefficient_at_that_power_factor_microvolt_per_K": {"300 K": 139, "600 K": 194, "900 K": 239}, "gap_of_these_bands_eV": 5.68}, "ground_state": {"method": "r²SCAN", "program": "dft", "energy_above_hull_meV_per_atom": 13, "magnetic_order": "none"}, "notes_on_the_results": {"notes": ["The bands are r²SCAN's, corrected by a fit to HSE06's own levels at 50 k-points. Near the edges the fit misses a point that is left out of it by about 9 meV, on average.", "The bands have a gap of 5.68 eV, against a gap of 4.71 eV in r²SCAN with spin–orbit coupling. HSE06 places f bands only roughly, so these results would be unreliable if the narrow f bands of La lay near a band edge, which this calculation doesn't tell.", "Within 0.3 eV of their top, the valence bands have maxima at the zone-boundary point k = (0.5, 0, 0) (one valley), at the zone-boundary point k = (0.5, 0, −0.5) (one valley, 0.08 eV lower), at a point near k = (0.25, 0.3, −0.29) (4 valleys, 0.08 eV lower), at the zone-boundary point k = (0, 0.5, 0.5) (one valley, 0.13 eV lower) and further off at other points. Here k is in the reciprocal axes of the conventional cell. Valleys with a barrier of under 15 meV between them count as one. Where two bands cross, the interpolation can make the crossing look like a valley.", "The sums count the calculated bands' states within 1.2 eV of the band edges, with BoltzTraP2's limit on the Fermi function's argument (fd._FD_XMAX) set to 60. For the second set, our script finds the mean squared velocity at each energy in bins of 0.005 meV, on up to eight randomly shifted k-meshes.", "BoltzTraP2 interpolated the bands from 1,369 k-points that symmetry leaves distinct, and misses further points near the edges by about 1 meV. The crystal's lattice planes lie up to 8.4 Å apart, so each k-point near a band edge was put on a line of 16 across the zone, at right angles to those planes. As a check, the sums were repeated with lines of half as many, and with a Fourier series that is smoother from one line to the next, each time with other random shifts. That changes the given tables of Seebeck coefficients and conductivities by 5% or less, with a coefficient's size taken as at least 86 μV/K and at most 500. Any that it changes by over 5%, or doesn't give, is null, as is an axis's coefficient wherever its conductivity is. So is any mass or power factor that rests on one, or itself changes by over 10%, or whose best doping isn't settled.", "The highest power factor is sought among the dopings of 10¹⁷ to 10²¹ per cm³ that give the coefficient the carriers' own sign, and leave the Fermi level within 0.5 eV of the gap. At 600 and 900 K it is still rising at one of those limits."]}, "run_times": {"this_property": ["r²SCAN+SOC single point with band energies, 7 runs (20 atoms, 36 k-points): from 10 s (bands at 5 k-points) to 49 s (bands at 68 k-points) on 16 vCPUs, summing to 2.9 min.", "Gaussian-process model of a hybrid's correction to the bands, 4 runs: 2 to 3 s each on 4 vCPUs (Intel Xeon), summing to 10 s.", "HSE06+SOC single point with band energies, 4 runs (20 atoms, 18 k-points, light settings): from 59 s to 2.2 min (both of those: bands at 12 k-points) on 32 vCPUs, summing to 7.7 min.", "r²SCAN+SOC single point with band energies, 15 runs (20 atoms, 36 k-points): from 92 s to 6.0 min (both of those: bands at 76 k-points) on 16 vCPUs (Intel Xeon), summing to 39 min.", "BoltzTraP2, band interpolation and Boltzmann transport, 3 runs (20 atoms, 21 bands): from 35 s to 45 s (both of those: 1,369 irreducible k-points) on 4 vCPUs (AMD EPYC), summing to 2.0 min.", "BoltzTraP2, band interpolation and search for valleys (20 atoms, 21 bands, 234 irreducible k-points): 3 s on 4 vCPUs (AMD EPYC).", "Together these used 15 vCPU-hours."]}}